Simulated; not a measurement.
{"formula": "LaOBr", "space_group": "P4/nmm", "property": "relaxed structure and ground state", "method": {"name": "PBE", "program": "dft", "in_general": "The crystal is relaxed with density functional theory in a plane-wave PAW code, using PBE, a GGA functional, with spin. DFT starts from a learned potential's guess (PET-MAD or PET-OMat) where that lies near the starting structure, and from the starting structure too where the guess goes far. A few collinear magnetic orders are tried wherever a moment survives, and the relaxation keeps the starting symmetry unless such an order lowers it. All this is at 0 K, for perfectly ordered crystals, without zero-point energy, spin–orbit coupling, a Hubbard U or long-range dispersion forces."}, "values": {"volume_Å3_per_atom": 24.7, "density_g_per_cm3": 5.26, "formation_energy_eV_per_atom": -2.984, "band_gap_eV": 3.93, "least_direct_gap_eV": 3.93, "magnetic_order": "none"}, "structure": {"origin_choice": 2, "cell": {"a": 4.087, "c": 8.871}, "sites": [["La", "2c", 0.25, 0.25, 0.1385], ["O", "2a", 0.75, 0.25, 0], ["Br", "2c", 0.25, 0.25, 0.6766]], "relaxed_in": "PBE", "starting_structure": "a measured one from the Crystallography Open Database", "before_relaxation": {"space_group": "P4/nmm", "origin_choice": 2, "cell": {"a": 4.159, "c": 7.392}, "sites": [["La", "2c", 0.25, 0.25, 0.1622], ["O", "2a", 0.75, 0.25, 0], ["Br", "2c", 0.25, 0.25, 0.6349]]}}, "measured": ["Measured at an unlisted temperature: a = 4.159 Å and c = 7.392 Å (Haeuseler and Jung, Materials Research Bulletin 21, 1291, 1986; COD 1530049). The relaxed volume is 15.9% larger. In the measured cell, the relaxed fractional coordinates put the farthest atom 0.31 Å from its measured place."], "notes_on_the_results": {"notes": ["Relaxed LaOBr: space group P4/nmm, 6 atoms in the primitive cell, 24.70 Å³ per atom, 5.26 g/cm³", "Neighbours: La has 4 O at 2.38 Å and 4 Br at 3.32 Å [1 more Br at 4.10 Å]. O has 4 La at 2.38 Å. Br has 4 La at 3.32 Å. The shortest La–La distance is 3.79 Å.", "The strongest bonds, judged by their lengths, form layers, and the shortest contact between those is Br–Br at 4.26 Å.", "DFT ends in this structure from a learned potential's guess, which lay near the starting structure.", "Formation energy: −2.984 eV per atom, from double hcp La (space group P6_3/mmc), O₂ molecules and solid Br₂ (space group Cmce).", "Magnetism: no moments survive from a start with parallel spins.", "Band gap (PBE): 3.93 eV, direct, at Γ."]}, "run_times": {"this_calculation": ["PBE single point (6 atoms, 64 k-points, spin-polarised): 5 s on 4 vCPUs (AMD EPYC).", "PBE relaxation, 3 runs (6 atoms): from 4 s (64 k-points, 2 steps) to 8 s (64 k-points, 10 steps) on 4 vCPUs (AMD EPYC), summing to 18 s.", "PBE single point with band energies, 2 runs (6 atoms, 64 k-points): 5 s (bands at 63 k-points) and 5 s (bands at 3 k-points) on 4 vCPUs.", "Together these used 2.2 vCPU-minutes."]}}